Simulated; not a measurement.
{"formula": "C23H28NO3P", "space_group": "P1", "property": "refractive index and optical absorption", "method": {"name": "r²SCAN+rVV10 by independent particles, moved to HSE06's gap, without excitons, local fields, phonons or spin–orbit coupling", "program": "dft", "known_error": "In our tests on three crystals of molecules or rare-gas atoms the refractive index was 6 to 9% too high, partly because their relaxed cells are denser than the measured ones."}, "notes": ["Local fields, which are strong in a molecule or a molecular ion, would lower the index most along its bonds, and can halve the birefringence, though they hardly changed a carbonate's.", "The onsets rest on HSE06's gap, which is too narrow in such crystals, and leave out excitons, which lower a real edge and so take back much of that error, or reverse it. In our two tests, that gap lay 0.3 and 0.4 eV above the measured edge of absorption.", "Coordinates of k are in the reciprocal axes of the conventional cell.", "The remaining notes are on the crystal's structure and ground state.", "In a crystal of molecules, the gap in r²SCAN+rVV10 was typically 35 to 45% narrower than by G₀W₀ in our tests."], "values": {"refractive_index_at_long_wavelengths": 1.71, "electronic_permittivity": 2.92, "refractive_index_at_589_nm": 1.75, "refractive_index_at_589_nm_by_polarisation": {"at 44° from c": 1.65, "at 32° from a": 1.75, "at 50° from c": 1.83}, "birefringence_at_long_wavelengths": 0.148, "birefringence_at_589_nm": 0.18, "abbe_number": 25, "onset_of_direct_absorption_at_1_per_μm_eV": 4.46, "onset_above_band_gap_eV": 0.09, "onset_of_direct_absorption_at_10_per_μm_eV": 4.46, "direct_absorption_at_589_nm_per_μm": 0, "efficiency_of_an_ideal_solar_cell_0.5_μm_thick_by_direct_absorption_percent": 0.0}, "structure": {"cell": {"a": 5.722, "b": 9.587, "c": 9.875, "alpha": 109.5, "beta": 93.95, "gamma": 97.87}, "sites": [["C", "1a", 0, 0, 0], ["C", "1a", 0.003, 0.9202, 0.1078], ["C", "1a", 0.1365, 0.0707, 0.6631], ["C", "1a", 0.1702, 0.7555, 0.2118], ["C", "1a", 0.1764, 0.833, 0.1154], ["C", "1a", 0.2465, 0.3054, 0.6183], ["C", "1a", 0.3497, 0.186, 0.6622], ["C", "1a", 0.3542, 0.1821, 0.1035], ["C", "1a", 0.4165, 0.5231, 0.392], ["C", "1a", 0.4505, 0.2835, 0.2114], ["C", "1a", 0.4847, 0.2536, 0.8166], ["C", "1a", 0.5072, 0.1102, 0.5503], ["C", "1a", 0.5027, 0.6423, 0.5188], ["C", "1a", 0.5485, 0.4078, 0.337], ["C", "1a", 0.5994, 0.5351, 0.9035], ["C", "1a", 0.6903, 0.3854, 0.8485], ["C", "1a", 0.7236, 0.6497, 0.5918], ["C", "1a", 0.772, 0.4171, 0.4107], ["C", "1a", 0.8166, 0.8491, 0.2926], ["C", "1a", 0.8245, 0.929, 0.1981], ["C", "1a", 0.8583, 0.5376, 0.5369], ["C", "1a", 0.8859, 0.3858, 0.9624], ["C", "1a", 0.9896, 0.7622, 0.3], ["H", "1a", 0.0127, 0.1239, 0.7353], ["H", "1a", 0.0431, 0.0147, 0.5541], ["H", "1a", 0.1346, 0.2519, 0.5143], ["H", "1a", 0.1385, 0.3648, 0.6982], ["H", "1a", 0.2436, 0.5152, 0.3351], ["H", "1a", 0.3065, 0.6886, 0.217], ["H", "1a", 0.3157, 0.8251, 0.0453], ["H", "1a", 0.387, 0.3871, 0.6051], ["H", "1a", 0.3575, 0.29, 0.8939], ["H", "1a", 0.405, 0.065, 0.4426], ["H", "1a", 0.3971, 0.729, 0.5622], ["H", "1a", 0.4633, 0.5483, 0.8282], ["H", "1a", 0.5271, 0.547, 1.0059], ["H", "1a", 0.5728, 0.0179, 0.5734], ["H", "1a", 0.6599, 0.1902, 0.5466], ["H", "1a", 0.7458, 0.6284, 0.925], ["H", "1a", 0.6753, 0.8546, 0.361], ["H", "1a", 0.6899, 0.9974, 0.1931], ["H", "1a", 0.7671, 0.3769, 0.7479], ["H", "1a", 0.7879, 0.7421, 0.6916], ["H", "1a", 0.8157, 0.3969, 0.0652], ["H", "1a", 0.8752, 0.3287, 0.3678], ["H", "1a", 0.8893, 0.0871, 0.0305], ["H", "1a", 0.9641, 0.2841, 0.9306], ["H", "1a", 0.9228, 0.9224, 0.8928], ["H", "1a", 1.0262, 0.4821, 0.9817], ["H", "1a", 0.9827, 0.701, 0.3746], ["H", "1a", 1.0317, 0.5447, 0.5928], ["P", "1a", 0.3894, 0.9926, 0.8469], ["O", "1a", 0.2052, 0.95, 0.7072], ["O", "1a", 0.4937, 0.8634, 0.8527], ["O", "1a", 0.5766, 0.1291, 0.8475], ["N", "1a", 0.2384, 0.0719, 0.9856]], "relaxed_in": "r²SCAN+rVV10", "starting_structure": "a measured one from the Crystallography Open Database"}, "ground_state": {"method": "r²SCAN+rVV10", "program": "dft", "energy_above_hull_meV_per_atom": 180, "magnetic_order": "none"}, "notes_on_the_results": {"notes": ["Every transition is moved up by 0.80 eV, which makes the least direct gap 4.46 eV, as in HSE06. The band gap in HSE06 is 4.38 eV, and without phonons nothing is absorbed between the two.", "The transition across r²SCAN+rVV10's least direct gap, at the zone-boundary point k = (0.5, 0, 0), is allowed: its Kane energy 2|p|²/m is 1.34 eV, as a mean over polarisations.", "Some polarisation reaches 1 per μm at 4.46 eV, and at 5.10 eV all of them do, a spread of 0.64 eV. The first polarisation lies at 55° from c and the last at 43° from b, 41° apart. In between, the strongest absorption falls back to 0.00 per μm, at 4.70 eV.", "Up to 11 eV, the mean ε₂, smoothed by 0.1 eV, has peaks of 4.5 at 6.1 eV and 1.3 at 7.5 eV."]}, "run_times": {"this_property": ["HSE06 single point with band energies (56 atoms, 12 k-points, bands at 4 k-points): 40 s on 16 vCPUs (AMD EPYC).", "r²SCAN+rVV10 single point with independent-particle optics (56 atoms, 45 k-points, 202 bands, k·p interpolation between the k-points): 65 s on 16 vCPUs (AMD EPYC).", "r²SCAN+rVV10 single point with independent-particle optics (56 atoms, 45 k-points, 1 k-point for the optics, 82 empty bands): 57 s on 16 vCPUs (AMD EPYC).", "Together these used 43 vCPU-minutes."]}}